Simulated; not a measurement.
{"material": "amorphous Co₈₀Nb₂₀", "nominal_atomic_percent": {"Co": 80.0, "Nb": 20.0}, "how_its_cells_were_made": "The learned potential PET-OMat-S 1.0 cooled 4 melts of about 100 atoms (starting temperature 1800 to 1900 K) at 14 to 46 K/ps, with its pressure corrected to DFT's, to 45% of their starting temperature, and then to 300 K in a few ps. VASP, in r²SCAN at one k-point, with collinear spin from a ferromagnetic start, then relaxed each glass's atoms and volume at 0 K. So fast a quench leaves more disorder than a real glass has, and the composition may really crystallise or unmix.", "cell": "Number 2 of 4. One cell's values scatter about the glass's.", "atoms_in_the_cell": {"Co": 80, "Nb": 20}, "structure": {"method": "A learned potential's quench, relaxed in r²SCAN by VASP.", "cubic_cell_side_angstrom": 10.695, "positions_angstrom": {"Co": [[4.75, 0.87, 9.33], [7.13, 2.43, 1.99], [1.52, 5.85, 9.99], [5.42, 7.21, 3.87], [10.64, 5.07, 0.89], [2.77, 0.66, 0.06], [6.26, 4.32, 7.58], [3.41, 7.3, 0.12], [6.38, 9.33, 4.04], [6.97, 10.05, 9.81], [8.91, 4.4, 2.63], [3.63, 10.61, 2.33], [10.16, 4.62, 9.39], [5.2, 9.21, 8.49], [7.87, 0.47, 3.46], [8.67, 1.09, 9.17], [4.13, 5.25, 3.98], [6.44, 1.86, 8.13], [1.03, 1.56, 4.1], [0.44, 5.67, 3.19], [3.43, 1.47, 4.1], [9.43, 9.53, 9.37], [3.46, 2.83, 10.13], [1.22, 2.93, 10.53], [3.45, 9.27, 6.9], [0.2, 10.05, 5.47], [1.2, 7.01, 1.32], [10.06, 6.34, 5.62], [10.39, 4.33, 6.93], [5.02, 5.99, 1.52], [8.85, 0.26, 0.93], [2.83, 2.34, 1.89], [1.19, 9.56, 7.71], [4.01, 5.26, 9.49], [0.63, 3.39, 2.25], [10.69, 7.98, 3.82], [8.02, 4.76, 5.49], [2.35, 9.17, 1.02], [2.25, 0.23, 5.8], [6.84, 7.44, 2.0], [3.95, 9.51, 4.45], [10.11, 10.42, 3.32], [1.07, 8.23, 9.69], [9.79, 7.0, 9.95], [7.76, 2.79, 4.19], [6.89, 1.55, 10.53], [5.97, 5.84, 5.62], [2.94, 9.51, 9.27], [5.61, 1.1, 3.57], [0.32, 0.47, 9.88], [7.54, 7.92, 8.76], [7.8, 3.56, 9.34], [10.12, 0.39, 7.44], [9.42, 1.15, 5.14], [4.57, 9.75, 0.12], [4.03, 5.0, 6.79], [8.6, 9.43, 5.06], [4.82, 3.29, 2.74], [4.35, 2.95, 7.98], [5.82, 7.77, 10.5], [1.57, 8.13, 5.72], [9.51, 1.95, 2.79], [9.49, 6.9, 1.83], [5.68, 8.7, 6.18], [5.48, 6.86, 7.69], [3.89, 7.21, 5.67], [2.84, 2.81, 5.99], [1.74, 9.85, 3.55], [6.55, 4.86, 3.1], [8.47, 8.98, 2.68], [4.84, 1.47, 1.08], [0.64, 2.13, 6.42], [10.49, 2.49, 8.64], [7.62, 7.51, 6.27], [8.13, 8.36, 0.31], [2.41, 3.74, 3.8], [4.64, 8.44, 2.07], [6.29, 5.7, 9.49], [6.96, 0.96, 5.59], [0.47, 6.36, 7.86]], "Nb": [[6.47, 10.25, 1.62], [9.85, 8.26, 7.23], [5.53, 3.27, 5.36], [10.33, 3.7, 4.64], [0.85, 0.89, 1.6], [1.93, 4.12, 8.18], [8.27, 6.75, 3.97], [5.63, 3.69, 0.15], [4.75, 0.63, 6.42], [2.69, 7.33, 3.25], [10.52, 9.04, 1.1], [7.93, 5.5, 0.54], [2.76, 4.8, 1.3], [2.23, 1.19, 8.26], [8.46, 2.66, 6.93], [1.83, 5.54, 5.61], [7.59, 10.2, 7.37], [9.33, 2.75, 0.42], [8.45, 5.7, 7.9], [2.85, 7.07, 8.07]]}}, "density": {"method": "The volume that VASP's r²SCAN gave after the learned potential's quench.", "known_error": "Against 31 measured amorphous metals it was 3% high on average, and its root-mean-square error in a change was 9%.", "g_per_cm3": 8.92}}